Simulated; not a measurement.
{"formula": "Cu3Au", "space_group": "Pm-3m", "property": "the elastic constants, and the bulk, shear and Young's moduli", "method": {"name": "small strains, starting from the crystal as relaxed in rev-vdW-DF2", "program": "VASP 6.6.1", "run_in": "rev-vdW-DF2", "as_run": ["VASP strained the relaxed crystal, in rev-vdW-DF2."], "in_general": "The cell is strained slightly along each independent direction, its atoms are relaxed, and the elastic constants are read from the stresses, in the ground state's own method and magnetic order. The moduli are Hill's means for a dense polycrystal at 0 K. They say how a perfect crystal gives at first, and nothing of when it yields or breaks. Our DFT code, VASP or ABINIT gives the forces and stresses, and our own scripts fit the constants to them. Outside our DFT code they also relax the atoms, and they correct VASP's stress for its cutoff."}, "notes": ["VASP strained the relaxed crystal, in rev-vdW-DF2."], "values": {"bulk_modulus_in_GPa": 149, "shear_modulus_in_GPa": 47, "Young's_modulus_in_GPa": 127}, "structure": {"cell": {"a": 3.758}, "sites": [["Cu", "3c", 0, 0.5, 0.5], ["Au", "1a", 0, 0, 0]], "relaxed_in": "rev-vdW-DF2", "starting_structure": "a measured one from the Crystallography Open Database"}, "notes_on_the_results": {"notes": ["Elastic constants in GPa (atoms relaxed under strains of about 2%): C₁₁ = 185, C₁₂ = 130, C₄₄ = 67.2.", "A polycrystal, by Hill's mean: bulk modulus 149 GPa, shear modulus 47.0 GPa, Young's modulus 127 GPa, Poisson's ratio 0.36."]}, "run_times": {"this_calculation": ["The learned potential PET-OMat, finite-difference Hessian to precondition DFT's relaxation, 2 runs (4 atoms): 1 s each on 4 vCPUs (AMD EPYC).", "VASP, rev-vdW-DF2 relaxation in a fixed cell for the elastic constants, 2 runs (4 atoms, 20×20×20 k-mesh, 1 step): 5.6 to 6.5 min each on 16 vCPUs (AMD EPYC).", "Together these used 3.2 vCPU-hours."]}}